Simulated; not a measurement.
{"formula": "Ca5Si2O8(CO3)", "space_group": "P2_1/c", "property": "point defect", "of": {"defect": "B on Si's site", "site": ["Si", "4e", 0.4434, 0.223, 0.3666]}, "method": {"name": "r²SCAN supercell at one k-point, searched from several starting structures in PBEsol, corrected for its size, and set against HSE06's band edges", "program": "VASP 6.6.1, with our DFT code for the band edges and the permittivity, and pydefect 0.10.1 for the correction", "known_error": "Twenty-four acceptors' levels were 0.26 eV from measured ones on average, and mostly too deep; formation energies were 0.5 eV off for Schottky and Frenkel pairs, nearly all in halides, and a like calculation of neutral oxygen vacancies was 0.8 eV off."}, "notes": ["The remaining notes are on the crystal's structure and ground state.", "The gap in r²SCAN is typically 20 to 30% too narrow, by our tests."], "caution": "Some of these results are doubtful; see the notes after them.", "values": {"host_band_gap_eV": 6.39, "stable_charges": [1, 0, -1], "transition_levels": [{"charges": "+1/0", "above_valence_band_eV": 0.39, "below_conduction_band_eV": 6.01}, {"charges": "0/-1", "above_valence_band_eV": 1.41, "below_conduction_band_eV": 4.99}], "formation_energy_with_fermi_level_at_valence_band_top_eV": {"+1": 1.17, "0": 1.56, "-1": 2.97}, "formation_energy_with_fermi_level_in_mid_gap_eV": -0.23, "growth_for_these_energies": {"favours_the_defect": "most", "chemical_potentials_from_elements_at_0_K_eV": {"B": -6.0, "Si": -8.25}, "in_equilibrium_with": ["O₂ gas at 1000 K and 1 bar", "solid CaCO₃ from the Materials Project", "solid CaO from the Materials Project", "solid Ca₃(BO₃)₂ from the Materials Project"]}, "unpaired_electrons": {"+1": 0, "0": 1, "-1": 0}, "capture_of_a_carrier": {"charge_before": 0, "captures": "electron", "zero_phonon_line_eV": 4.98, "relaxation_energy_eV": 1.36, "mean_phonon_energy_meV": 71, "huang_rhys_factor": 19.3, "classical_barrier_to_nonradiative_capture_eV": 2.4, "emission_peak_if_radiative_eV": 3.62, "emission_width_at_300_K_eV": 0.78}}, "structure": {"cell": {"a": 14.145, "b": 6.687, "c": 10.456, "beta": 101.35}, "sites": [["Ca", "4e", 0.0445, 0.0608, 0.2602], ["Ca", "4e", 0.111, 0.7418, 0.0323], ["Ca", "4e", 0.3262, 0.0082, 0.1333], ["Ca", "4e", 0.3308, 0.0086, 0.5458], ["Ca", "4e", 0.4264, 0.6599, 0.3595], ["Si", "4e", 0.1044, 0.2497, 0.0266], ["Si", "4e", 0.4434, 0.223, 0.3666], ["C", "4e", 0.2196, 0.6994, 0.3114], ["O", "4e", 0.0305, 0.1617, 0.8991], ["O", "4e", 0.0337, 0.1523, 0.6162], ["O", "4e", 0.1288, 0.7181, 0.2924], ["O", "4e", 0.1653, 0.0686, 0.1095], ["O", "4e", 0.17, 0.0766, 0.4769], ["O", "4e", 0.2638, 0.6974, 0.2141], ["O", "4e", 0.2703, 0.688, 0.4289], ["O", "4e", 0.3887, 0.1667, 0.7349], ["O", "4e", 0.4031, 0.505, 0.8607], ["O", "4e", 0.418, 0.1641, 0.9948], ["O", "4e", 0.4406, 0.7415, 0.1265]], "relaxed_in": "r²SCAN", "starting_structure": "a measured one from the Crystallography Open Database"}, "ground_state": {"method": "r²SCAN", "program": "our DFT code", "energy_above_hull_meV_per_atom": 0, "magnetic_order": "none"}, "notes_on_the_results": {"notes": ["Charges from +1 to −1 were calculated, in a supercell of 152 atoms whose images lie 12.4 Å apart. There, at one mean-value k-point, away from Γ, VASP relaxed ten defect structures with PBEsol, and then, with r²SCAN, the best at each charge that the defect held. A relaxation stops, often at its first step in the second functional, once it is predicted to gain under 4 meV more in the first or 8 meV in the second, and that gain is counted. One that runs out of steps may have up to 50 meV left. The size correction (after Kumagai and Oba) uses a static permittivity of 8.6 to 11.8 by axis. Of two sites it is on the one that is lowest at a charge of −1, by 0.80 eV in PBEsol. Its other charges were started only there, and on another site its levels may differ.", "Aligned by the mean electrostatic potential, HSE06's valence-band top lies 0.78 eV below r²SCAN's, and its conduction-band bottom 0.29 eV above r²SCAN's, whose gap is 5.32 eV with the supercell's settings. Unless it is said below, a deep level stays put while those edges move, so its depth changes by that edge's shift.", "At a charge of −1, it has 4 O at 1.49 to 1.52 Å, where Si had 4 O at 1.63 Å. At a charge of 0, with one unpaired electron and 83% of the atoms' spin on two O, it has 4 O at 1.46 to 1.50 Å, where Si had 4 O at 1.63 Å. At a charge of +1, it has 4 O at 1.38 to 1.62 Å, where Si had 4 O at 1.63 Å, and lies 0.3 Å off the site, and one O atom has moved 0.8 Å off its site, and two O have formed a bond of 1.52 Å.", "At a charge of 0 the defect can capture an electron from the conduction-band bottom, which frees 4.98 eV. The atoms then move, by 3.4 amu^½ Å in mass-weighted distance, and give 1.36 eV to phonons, so the emission peaks at 3.62 eV. Of that relaxation, 0.38 eV is the correction for the cell's size, mostly for the ions' polarisation beyond it. The motion and its forces are only those within the cell. By the forces that set off that motion, the phonons' mean energy is 71 meV, and so the Huang–Rhys factor is 19. That makes the band 0.73 eV wide at half its height in the cold, and 0.78 eV at 300 K. The two states' parabolas cross 2.4 eV up, which is the classical barrier to capture without light. Any error in HSE06's gap passes into these energies. Stiff modes rule the phonons' mean energy, so the Huang–Rhys factor is a lower bound. The electron is taken from its band's edge, though by this method it first traps itself in this crystal, by 1.96 eV, which would lower the zero-phonon line by as much. In our tests in GaN, this method's emission peaks were 0.15 to 0.9 eV too low.", "O₂ is taken as no richer than at 1000 K and 1 bar, and all else is at 0 K. With the Fermi level less than 3.43 eV below the conduction-band bottom its energy is below zero, so it would form until it had pushed the Fermi level back.", "The level (+1/0) lies inside r²SCAN's own valence band, and would leave the gap if it moved with that edge to HSE06's. By this method, the last hole at a charge of +1 is bound hardly more deeply, if at all, than one that traps itself in the perfect crystal, which gains 0.97 eV with its self-interaction avoided. So it may belong or pass to the host, and that charge may not be stable. This B has no valence electron left to give once the defect's charge is −1, so at +1 the further holes are on the host's atoms. Only the nearest neighbours are listed, so longer bonds may be left out. HSE06 often makes so wide a gap too narrow, by a few tenths of an eV or, in the widest, by over 2 eV, so levels may lie further from one edge or both than is given, and one just inside the true gap may be missed. The edges' error also passes into the formation energies of charged states, and of those with a shallow or localised carrier."]}, "run_times": {"this_property": ["Our DFT code, r²SCAN single point (76 atoms, 12 k-points): 11 s on 16 vCPUs (AMD EPYC).", "Our DFT code, HSE06 single point with band energies (76 atoms, 9 k-points, bands at 1 k-point): 6.3 min on 32 vCPUs (AMD EPYC).", "Our DFT code, r²SCAN single point with band energies (76 atoms, 30 k-points, bands at 4 k-points): 28 s on 16 vCPUs (AMD EPYC).", "Our DFT code, r²SCAN DFPT Γ-point phonons, permittivity and Born charges with their ground state (76 atoms, 12 k-points, further k-points of its own for the field's response): 6.1 min on 16 vCPUs (AMD EPYC).", "pydefect, finite-size charge corrections, 11 runs: 2 to 3 s each on 4 vCPUs (AMD EPYC), summing to 28 s.", "Its runs, timed or not, include those on the perfect crystal, and any on an element, but not those behind its hull of competing phases."]}}